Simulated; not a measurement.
{"formula": "Cs2Cu3AcF12", "space_group": "R-3m", "property": "Bader charges", "method": {"name": "r²SCAN, with Bader's analysis of the density", "program": "our DFT code", "known_error": "In our tests on over 100 crystals, our DFT code's and VASP's mean charges of an element differed by 0.01 e in the median, and by about 0.3 e at most, in perchlorates, where our DFT code's match a calculation with all the electrons."}, "notes": ["A Bader charge is not an oxidation state: in a salt it's usually smaller, and in an alloy it also counts how the atoms share the space.", "Our own script averages the atoms' charges, and gives any maximum of the density on a bond between two like atoms of a non-metal or metalloid to those atoms.", "Electrons between the atoms, as in an electride, count as an atom's unless the density has a maximum there.", "The values leave out spin–orbit coupling.", "The remaining notes are on the crystal's structure and ground state.", "Without a U, r²SCAN can turn an insulating oxide or halide with moments into a metal.", "r²SCAN can give a metal moments that are too large, or that the real one lacks, and can choose the wrong order."], "caution": "The crystal's structure or ground state is in some doubt; see the notes after the results.", "values": {"mean_charges_e": {"Cs": 0.94, "Cu": 1.55, "Ac": 2.51, "F": -0.75}, "mean_basin_volumes_Å3": {"Cs": 34.5, "Cu": 8.1, "Ac": 20.3, "F": 14.4}}, "structure": {"cell": {"a": 7.685, "c": 16.78}, "sites": [["Cs", "6c", 0, 0, 0.3935], ["Cu", "9d", 0.5, 0, 0.5], ["Ac", "3a", 0, 0, 0], ["F", "18h", 0.1197, 0.8803, 0.147], ["F", "18h", 0.1558, 0.8442, 0.7216]], "relaxed_in": "r²SCAN", "starting_structure": "a calculated one from the Alexandria database"}, "ground_state": {"method": "r²SCAN", "program": "our DFT code", "energy_above_hull_meV_per_atom": 28, "magnetic_order": "ferromagnetic", "kind_of_order_is_decided_in_this_method": false}, "notes_on_the_results": {"notes": ["The remaining notes are on the crystal's structure and ground state.", "The magnetic order is undecided, since the lowest states are too close to rank with confidence."]}, "run_times": {"this_property": ["Our DFT code, r²SCAN single point with Bader charges (18 atoms, 400 k-points, spin-polarised): 61 s on 16 vCPUs (Intel Xeon)."]}}